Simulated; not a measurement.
{"title": "Selective deposition: binding and first reactions of HfCl₄ [hafnium tetrachloride] on TiN(111), with a full layer of NH in the places of the next N", "notation": "A star marks what is bound to the surface.", "series": [{"series": "Selective deposition: HfCl₄ [hafnium tetrachloride] on each surface", "what_changes": "the surface"}, {"series": "Selective deposition: each precursor on TiN(111), with a full layer of NH in the places of the next N", "what_changes": "the precursor"}], "method": {"slab": "The slab was cut from the bulk crystal, with 7 atomic layers, of which 4 are Ti. The lowest 3 are held at the bulk's places. A held layer of O covers its back. For this record DFT relaxed all but the 48 held atoms of the slab's 120 (Ti₄₈N₄₈H₁₂O₁₂), in a periodic cell of 10.35 by 10.35 Å at 120° (0.93 nm²) that is 30 Å high.", "dft": "Plane-wave PAW DFT, with a cutoff of 540 eV (around which the plane waves fade out), a 3×3 mesh of k-points shifted from Γ by 0.5 and 0.5 of a step, Gaussian smearing of 0.2 eV and a dipole correction. Each gas is one molecule in a box, at the same cutoff. Structures were converged on r²SCAN+rVV10's own forces, to 0.03 eV/Å unless a doubt says otherwise, by our optimiser, in which a learned potential only chooses the next point. Each energy is then a single point with a search for lower electronic states, magnetic ones included. The values in optB88-vdW, rev-vdW-DF2 and RPBE are such single points on r²SCAN+rVV10's structures, and not those methods' own minima or saddles. RPBE has no dispersion term, so can put a state that dispersion binds, as it does a large adsorbed molecule, far too high.", "search_for_poses": "Poses of the whole molecule were proposed by the learned potential PET-MAD-S 1.6.0 and another learned potential, from 208 starts and by brief heating. DFT relaxed 2 of the lowest. The bound state is the lowest that stayed whole, of those and of the reactions' own starts, and a lower one may exist.", "search_for_reactions": "The sorts of reaction were chosen by rule, from the molecule's groups and the face's sites. Each was searched with the potential PET-MAD (PET-MAD-S 1.6, learned from r²SCAN without spin), with D3(BJ) added, from many docked starts at a few sites of each kind and from the lowest poses, by climbing from half-made bonds and by driving them. DFT followed the likeliest paths of the likeliest sorts, going by their tops and by how firmly their products are held. A product is its own path's, and a lower one may lie at another site. A saddle has a negative curvature in DFT, and was followed down on both sides. No barrier was searched for between the gas, the bound state and a path's own start. A lower path, or another reaction altogether, may exist.", "warnings": "The optimiser's points go through the program's interface for dynamics, which can warn of a trajectory's energy whenever the search jumps to an unrelated structure. A real change of electronic state at a given structure shows against its single point, and is then listed as a doubt.", "states": "All of these are r²SCAN+rVV10's, unless a key names another method. An atom's number is its place in the cell, and a bonded neighbour is any atom within about 1.3 times the sum of the covalent radii, which at a saddle can be a mere contact. Energies count from the surface before the step, with any arriving gas far away. An imaginary wavenumber is from DFT's curvature along a direction that the optimiser's model gave, so its size is a lower limit. Where a molecule has no bound empty level, its LUMO is a state of its box. The dipole is the whole cell's, and is positive where its positive end is on top. Lists of vibrations hold the other atoms still, and so can give a smaller imaginary one. Positions are those of the molecule and the atoms that hold it, with the vacuum along +z."}, "known_errors": ["This method's transition states missed our check against measurements: r²SCAN+rVV10 put 18 of 19, mostly of small molecules on silicon and metals, lower against the gas than experiments do, and was off by 0.38 eV on average (76% of their mean size, or 3.7 decades in a rate at 250 °C), and rev-vdW-DF2 by 0.30 eV (59%). A second check judged r²SCAN+rVV10's mean errors by pass marks that we fixed beforehand. Its measurements are mostly of small molecules, and its desorptions mostly of weakly bound ones, near 200 K. The 55 free-energy barriers to desorption from metals were 22% off, mostly too high, which passes, but is no better than guessing one value for all (rev-vdW-DF2 was 30% off, mostly too low, and misses). Without Au and Ag r²SCAN+rVV10's error is 32%, which would miss. The 31 on bare oxides and graphite were 18% off, which passes (rev-vdW-DF2 was 29% off, and misses). The 20 prefactors of desorption were 1.5 decades off, mostly too high, which only just passes, but is no better than guessing one value for all. The 16 free-energy barriers to a first reaction on metals were 26% off, mostly too low, which misses (rev-vdW-DF2 was 26% off, mostly too low, and misses). The 14 free-energy barriers to a layer's decomposition on metals were 51% off, mostly too high, which misses, and is no better than guessing one value for all (rev-vdW-DF2 was 50% off, and misses). The worst was four times too high, in a perfect layer that left its fragments no free site, and 3 more layers gave no value. The 10 chances that a precursor reacts at a collision were 4.2 decades off, too high in 8, which misses, and is no better than guessing one value for all (rev-vdW-DF2 was 4.0 decades off, too high in 8, and misses). About half of those references are our estimates from the dose that saturates a face, whereas the calculation is for its best site. The 12 chances that H₂ or CH₄ reacts at a collision with a metal were 1.6 decades off, too high in 12, which passes (rev-vdW-DF2 was 1.0 decades off, too high in 10, and passes). The 43 full layers' densities were 27% off, which misses. On metals the outcome was right for 42 of 43 molecules that react on heating, and 18 of 27 that leave whole, which misses. Another 5 of its slowest cases hadn't ended. No rate was checked for a precursor of Mo, Ru or Hf, on a native oxide, or for any precursor on a layer.", "In r²SCAN+rVV10, 39 bound states moved by 0.02 eV on average (1% of the binding), and by 0.2 eV at most. The tops of 34 fastest reactions moved by 0.11 eV (11% of the barrier): four were lower by 0.1 to 0.5 eV, and three were higher, the worst by 0.8 and 1.2 eV. Once a slower reaction's top fell by 0.5 eV, which made it the fastest. Both searches share their potentials and their rules for sites, so they can miss the same path.", "Outside the rates, energies are electronic ones, extrapolated to no smearing, with no zero-point, thermal or entropy terms and no spin–orbit coupling. They hold for this slab and coverage, and the slab's size wasn't varied for this case.", "The face is one ideal slab, without steps, defects or impurities other than any that its description names, and it carries one such molecule in each cell.", "These are calculated steps on ideal slabs, and no forecast of whether or where a film grows, even where the methods agree. A rule that we built on such steps called 22 of 50 published cases of selective deposition rightly (44%), where always saying “no selectivity” gets 25."], "doubts": ["The full, ordered layer is an idealised ending."], "binding": {"value": {"quantity": "adsorption energy, which is negative where it binds. With its sign turned it's the barrier to desorption, if none lies in the way of adsorption", "eV": {"r²SCAN+rVV10": -1.57, "optB88-vdW": -1.43, "rev-vdW-DF2": -1.31, "RPBE": 0.37}, "agreement": "The slab's 3 methods with dispersion agree on the sign, and span 0.26 eV, or 17% of r²SCAN+rVV10's value. RPBE, without dispersion, has the opposite sign to r²SCAN+rVV10."}, "relaxed_poses_above_the_lowest_in_r²SCAN+rVV10_eV": "0.00, 0.00. These are the relaxations' own energies, before any search for a lower magnetic state.", "held_by": "2 bonds between its Hf and the face's N and 8 hydrogen bonds between its Cl and the face's H", "shortest_distances_Å": {"its Hf to the face's N": 2.28, "its Cl to the face's H": 2.26}, "its_most_stretched_bond": "Hf–Cl, by 8%", "states": {"the surface alone": {"bonded_neighbours_Å": {"N85": "H86 1.01, Ti77 2.03, Ti76 2.03, Ti73 2.03", "N103": "H104 1.01, Ti82 2.03, Ti84 2.03, Ti73 2.03"}, "bader_charges_e": {"N85": -1.45, "N103": -1.45}, "work_function_eV": 2.49, "dipole_e_Å": 1.76}, "the free molecule": {"bonded_neighbours_Å": {"Hf121": "Cl125 2.30, Cl122 2.30, Cl124 2.30, Cl123 2.30"}, "bader_charges_e": {"Hf121": 2.39}, "homo_lumo_gap_eV": {"r²SCAN+rVV10": 5.88}}, "the bound molecule": {"bonded_neighbours_Å": {"N85": "H86 1.03, Ti73 2.07, Ti76 2.08, Ti77 2.20, Hf121 2.28", "N103": "H104 1.03, Ti73 2.07, Ti84 2.08, Ti82 2.20, Hf121 2.28", "Hf121": "N103 2.28, N85 2.28, Cl125 2.46, Cl124 2.46, Cl123 2.47, Cl122 2.47"}, "bader_charges_e": {"N85": -1.59, "N103": -1.59, "Hf121": 2.48, "sum over the atoms from the gas": -0.19}, "work_function_eV": 5.79, "dipole_e_Å": 0.06}}, "vibrations": {"method": "r²SCAN+rVV10, harmonic, with imaginary wavenumbers written as negative", "moving_atoms": "H2Cl4HfN2", "zero_point_energy_less_the_reactants_eV": 0.03, "wavenumbers_per_cm": [3261, 3257, 960, 937, 608, 599, 552, 525, 497, 413, 411, 395, 300, 278, 272, 240, 192, 178, 167, 152, 125, 118, 104, 101, 55, 39, 31]}, "positions_Å": "Ti73 -4.33 7.50 14.27; Ti76 -1.72 5.96 14.28; Ti77 -1.72 8.98 14.24; Ti82 -6.92 5.98 14.23; Ti84 -4.30 4.47 14.28; N85 -2.64 7.40 15.46; H86 -2.18 7.97 16.19; N103 -5.09 5.99 15.46; H104 -5.81 5.87 16.19; Hf121 -3.74 6.48 17.22; Cl122 -5.95 7.12 18.15; Cl123 -3.19 8.71 18.15; Cl124 -4.33 4.28 18.14; Cl125 -1.54 5.89 18.14"}, "reactions": [{"sort": "exchange of its Cl with the face's N–H", "equation": "N–H* + HfCl₄ → N–HfCl₃* + HCl", "reacting_bonds": {"where_the_path's_search_began": "at an NH bonded to three Ti, with that group's own hydrogen", "bonds_to_form": ["H104–Cl123", "Hf121–N103"], "bonds_to_break": ["N103–H104"], "bonds_free_to_break_or_stay": ["Hf121–Cl123"]}, "outcome": "One saddle was found on the path.", "values": [{"quantity": "barrier, from the bound molecule to the highest saddle", "eV": {"r²SCAN+rVV10": 0.43, "optB88-vdW": 0.41, "rev-vdW-DF2": 0.37, "RPBE": 0.42}, "agreement": "The slab's 3 methods with dispersion span 0.06 eV, or 14% of r²SCAN+rVV10's value."}, {"quantity": "energy of the highest saddle, from the reactants apart", "eV": {"r²SCAN+rVV10": -1.14, "optB88-vdW": -1.02, "rev-vdW-DF2": -0.95, "RPBE": 0.79}, "agreement": "The slab's 3 methods with dispersion agree on the sign, and span 0.19 eV, or 17% of r²SCAN+rVV10's value. RPBE, without dispersion, has the opposite sign to r²SCAN+rVV10."}, {"quantity": "reaction energy with all the products on the surface, from the reactants apart", "eV": {"r²SCAN+rVV10": -1.64, "optB88-vdW": -1.57, "rev-vdW-DF2": -1.44, "RPBE": 0.01}, "agreement": "The slab's 3 methods with dispersion agree on the sign, and span 0.20 eV, or 12% of r²SCAN+rVV10's value."}, {"quantity": "reaction energy with the by-product in the gas, from the reactants apart", "eV": {"r²SCAN+rVV10": -1.2, "optB88-vdW": -1.11, "rev-vdW-DF2": -1.04, "RPBE": 0.05}, "agreement": "The slab's 3 methods with dispersion agree on the sign, and span 0.16 eV, or 13% of r²SCAN+rVV10's value. RPBE, without dispersion, has the opposite sign to r²SCAN+rVV10."}, {"quantity": "desorption energy of the by-product, which includes the surface's relaxation afterwards, with no barrier searched for", "eV": {"r²SCAN+rVV10": 0.44, "optB88-vdW": 0.46, "rev-vdW-DF2": 0.4, "RPBE": 0.05}, "agreement": "The slab's 3 methods with dispersion agree on the sign, and span 0.06 eV, or 14% of r²SCAN+rVV10's value. RPBE, without dispersion, has the same sign as r²SCAN+rVV10."}], "states": [{"state": "the path's start", "is": "a minimum", "energy_eV": -1.55, "lengths_Å": {"H104–Cl123": 2.03, "Hf121–N103": 2.27, "N103–H104": 1.04, "Hf121–Cl123": 2.53}, "bonded_neighbours_Å": {"N103": "H104 1.04, Ti73 2.06, Ti84 2.06, Ti82 2.15, Hf121 2.27", "H104": "N103 1.04", "Hf121": "N103 2.27, N107 2.43, N85 2.44, Cl122 2.46, Cl125 2.49, Cl124 2.49, Cl123 2.53", "Cl123": "Hf121 2.53"}, "bader_charges_e": {"N103": -1.62, "H104": 0.43, "Hf121": 2.49, "Cl123": -0.66, "sum over the atoms from the gas": -0.17}, "work_function_eV": 5.89, "dipole_e_Å": 0.01, "other_bonds_since_the_reactants": "N85–Hf121 and N107–Hf121 formed"}, {"state": "the saddle", "is": "a saddle", "energy_eV": -1.14, "lengths_Å": {"H104–Cl123": 1.49, "Hf121–N103": 2.2, "N103–H104": 1.45, "Hf121–Cl123": 3.41}, "angles_deg": {"N103–H104–Cl123": 176, "Hf121–Cl123–H104": 42, "H104–N103–Hf121": 84, "Cl123–Hf121–N103": 58}, "imaginary_wavenumber_per_cm": 618, "bonded_neighbours_Å": {"N103": "Ti84 2.07, Ti73 2.07, Ti82 2.10, Hf121 2.20", "H104": "Cl123 1.49", "Hf121": "N103 2.20, N85 2.28, N107 2.28, Cl125 2.41, Cl124 2.41, Cl122 2.46", "Cl123": "H104 1.49"}, "bader_charges_e": {"N103": -1.63, "H104": 0.4, "Hf121": 2.49, "Cl123": -0.53}, "work_function_eV": 5.67, "dipole_e_Å": 0.13, "other_bonds_since_the_reactants": "N85–Hf121 and N107–Hf121 formed"}, {"state": "the path's end", "is": "a minimum", "energy_eV": -1.64, "lengths_Å": {"H104–Cl123": 1.29, "Hf121–N103": 2.11, "N103–H104": 3.62, "Hf121–Cl123": 4.66}, "bonded_neighbours_Å": {"N103": "Ti82 1.98, Ti84 2.02, Ti73 2.02, Hf121 2.11", "H104": "Cl123 1.29", "Hf121": "N103 2.11, N107 2.27, N85 2.27, Cl124 2.43, Cl125 2.43, Cl122 2.47", "Cl123": "H104 1.29"}, "bader_charges_e": {"N103": -1.6, "H104": 0.33, "Hf121": 2.48, "Cl123": -0.33}, "work_function_eV": 5.28, "dipole_e_Å": 0.32, "other_bonds_since_the_reactants": "N85–Hf121 and N107–Hf121 formed"}, {"state": "the surface after the step", "is": "a minimum", "lengths_Å": {"Hf121–N103": 2.11}, "bonded_neighbours_Å": {"N103": "Ti82 1.98, Ti84 2.02, Ti73 2.03, Hf121 2.11", "Hf121": "N103 2.11, N85 2.29, N107 2.29, Cl125 2.41, Cl124 2.41, Cl122 2.47"}, "bader_charges_e": {"N103": -1.6, "Hf121": 2.48}, "work_function_eV": 5.25, "dipole_e_Å": 0.34, "other_bonds_since_the_reactants": "N85–Hf121 and N107–Hf121 formed"}, {"state": "the leaving gas", "is": "a molecule of HCl", "lengths_Å": {"H104–Cl123": 1.28}, "bonded_neighbours_Å": {"H104": "Cl123 1.28", "Cl123": "H104 1.28"}, "bader_charges_e": {"H104": 0.29, "Cl123": -0.29}, "homo_lumo_gap_eV": {"r²SCAN+rVV10": 7.77}}], "vibrations_at_its_top": {"method": "r²SCAN+rVV10, harmonic, with imaginary wavenumbers written as negative", "moving_atoms": "H4Cl4HfN3", "zero_point_energy_less_the_reactants_eV": -0.11, "wavenumbers_per_cm": [3361, 3360, 3159, 1099, 914, 872, 856, 716, 713, 697, 596, 582, 576, 522, 507, 478, 472, 424, 405, 383, 310, 302, 267, 253, 178, 157, 149, 129, 118, 114, 104, 85, 73, 64, 42, -579]}, "positions_Å": {"the saddle": "Ti73 6.00 7.47 14.29; Ti82 3.48 5.98 14.29; Ti84 6.00 4.48 14.29; N85 7.74 7.41 15.44; N103 5.21 5.97 15.48; H104 4.35 5.97 16.65; N107 7.74 4.54 15.44; Hf121 6.84 5.97 16.97; Cl122 9.02 5.98 18.11; Cl123 3.55 5.97 17.91; Cl124 6.28 3.98 18.21; Cl125 6.28 7.97 18.21", "the surface after the step": "Ti73 6.01 7.48 14.26; Ti82 3.51 5.98 14.37; Ti84 6.01 4.47 14.26; N85 7.70 7.42 15.46; N103 5.23 5.97 15.36; N107 7.70 4.53 15.46; Hf121 6.67 5.97 16.91; Cl122 8.79 5.98 18.17; Cl124 5.74 4.17 18.22; Cl125 5.73 7.77 18.22"}}], "rates": {"about": "Rates are by transition-state theory, from each named method's energies on r²SCAN+rVV10's structures, with a value for each temperature. The spread is the range of the methods' logarithms. rev-vdW-DF2 and optB88-vdW are close kin, so their agreement shows little. Gases are ideal, with their translation, rigid rotation, symmetry number and spin. Calculated vibrations are r²SCAN+rVV10's harmonic ones, of the whole molecule and of the surface's light atoms that it engages. A small imaginary one counts as real, and any under 50 cm⁻¹ is raised to that. Every site is taken to cover 0.2 nm², to match the calculated one, to ignore its neighbours and to trap each molecule that strikes it while it's empty. Desorption follows from that by detailed balance. “At once” marks a constant over kT/h, about 10¹³ s⁻¹, where this theory fails and no spread is given. A reaction's rate is how fast an unreacted site is converted for good, if that were its only reaction. A product can fall back until its by-product leaves, or until a further step uses it up, which is assumed to take a second. Only the time that a site spends unreacted is counted, so a rate can exceed that step's. The rate includes the wait for a molecule, so it can't exceed the collisions, and methods that all reach that limit may still differ on the barrier. Tunnelling, other conformers and a weakly bound molecule's free gliding are left out, so the spread isn't the whole error. These are single steps on an ideal face, and not rates of growth.", "celsius": [150, 250, 350, 450], "gas_pressure_Pa": 10, "log10_collisions_with_a_site_per_second": [4.2, 4.1, 4.1, 4.0], "the_whole_molecule": {"vibrations": "calculated", "entropy_of_adsorption_J_per_mol_K_at_250_C_and_1_bar": -189, "desorption": {"log10_prefactor_per_second_at_250_C": 17.7, "arrhenius_activation_energy_eV_at_250_C": {"r²SCAN+rVV10": 1.47, "rev-vdW-DF2": 1.21, "optB88-vdW": 1.33}, "log10_rate_constant_per_second": {"r²SCAN+rVV10": [0.2, 3.6, 5.9, 7.5], "rev-vdW-DF2": [3.3, 6.1, 8.0, 9.3], "optB88-vdW": [1.9, 5.0, 7.0, 8.4], "spread": [3.1, 2.5, 2.1, 1.8]}}, "log10_share_of_sites_taken_if_it_did_not_react": {"r²SCAN+rVV10": [0.0, -0.1, -1.8, -3.4], "rev-vdW-DF2": [-0.1, -2.0, -3.9, -5.2], "optB88-vdW": [0.0, -0.9, -2.9, -4.4], "spread": [0.1, 1.9, 2.1, 1.8]}}, "reactions": [{"equation": "N–H* + HfCl₄ → N–HfCl₃* + HCl", "vibrations": "calculated", "over_its_transition_state_from_the_bound_molecule": {"log10_prefactor_per_second_at_250_C": 12.9, "arrhenius_activation_energy_eV_at_250_C": {"r²SCAN+rVV10": 0.3, "rev-vdW-DF2": 0.24, "optB88-vdW": 0.28}, "log10_rate_constant_per_second": {"r²SCAN+rVV10": [9.3, 10.0, 10.4, 10.8], "rev-vdW-DF2": [10.1, 10.6, 11.0, 11.2], "optB88-vdW": [9.5, 10.2, 10.6, 10.9], "spread": [0.8, 0.6, 0.6, 0.4]}}, "log10_reverse_rate_constant_per_second": {"r²SCAN+rVV10": [6.0, 6.9, 7.6, 8.1], "rev-vdW-DF2": [6.1, 7.0, 7.7, 8.1], "optB88-vdW": [5.4, 6.5, 7.2, 7.8], "spread": [0.7, 0.5, 0.5, 0.3]}, "desorption_of_its_by_product": {"log10_prefactor_per_second_at_250_C": 14.3, "arrhenius_activation_energy_eV_at_250_C": {"r²SCAN+rVV10": 0.36, "rev-vdW-DF2": 0.32, "optB88-vdW": 0.38}, "log10_rate_constant_per_second": {"r²SCAN+rVV10": [10.0, 10.9, 11.4, 11.8], "rev-vdW-DF2": [10.5, 11.2, 11.7, 12.0], "optB88-vdW": [9.8, 10.7, 11.2, 11.6], "spread": [0.7, 0.5, 0.5, 0.4]}}, "log10_chance_that_a_colliding_molecule_reacts_before_it_leaves": {"r²SCAN+rVV10": [0.0, 0.0, 0.0, 0.0], "rev-vdW-DF2": [0.0, 0.0, 0.0, 0.0], "optB88-vdW": [0.0, 0.0, 0.0, 0.0], "spread": [0.0, 0.0, 0.0, 0.0]}, "log10_rate_per_site_per_second": {"r²SCAN+rVV10": [4.2, 4.1, 4.1, 4.0], "rev-vdW-DF2": [4.2, 4.1, 4.1, 4.0], "optB88-vdW": [4.2, 4.1, 4.1, 4.0], "spread": [0.0, 0.0, 0.0, 0.0]}}]}, "run_times": ["placing of the adsorbate's starts, by geometry alone: 4 s on 4 vCPUs (AMD EPYC).", "relaxations with a learned potential, and not DFT, 2 runs (125 atoms): 2 to 18 s each on one shared H100.", "anneals by molecular dynamics, and relaxations with a learned potential, and not DFT, 2 runs (123 to 125 atoms): 35 to 45 s each on one shared H100.", "search for poses with the learned potential PET-MAD-S 1.6.0 and D3 (125 atoms): 882 s on 16 vCPUs (AMD EPYC).", "r²SCAN+rVV10 relaxation, with the learned potential PET-MAD choosing the steps, 6 runs (120 to 125 atoms): 131 to 361 s each on 16 vCPUs (AMD EPYC, Intel Xeon).", "r²SCAN+rVV10 single point, with a search for lower electronic states, 8 runs (120 to 125 atoms): 688 to 3,292 s each on 16 vCPUs (AMD EPYC, Intel Xeon).", "r²SCAN+rVV10 relaxation of a molecule in the DFT code, with the learned potential PET-MAD choosing the steps, 2 runs (2 to 5 atoms): 19 to 47 s each on 8 vCPUs (AMD EPYC, Intel Xeon).", "r²SCAN+rVV10 single point of a molecule in the DFT code, with a search for lower electronic states, 2 runs (2 to 5 atoms): 35 to 91 s each on 8 vCPUs (AMD EPYC, Intel Xeon).", "search for the step's paths with the learned potential PET-MAD and D3(BJ) (125 atoms): 2,684 s on 16 vCPUs (Intel Xeon).", "r²SCAN+rVV10 search for saddles and their ends in the DFT code, with the learned potential PET-MAD choosing the steps (125 atoms): 2,186 s on 32 vCPUs (Intel Xeon).", "rev-vdW-DF2 single point of a molecule in the DFT code, with a search for lower electronic states, 2 runs (2 to 5 atoms): 23 to 25 s each on 8 vCPUs (AMD EPYC, Intel Xeon).", "optB88-vdW single point of a molecule in the DFT code, with a search for lower electronic states, 2 runs (2 to 5 atoms): 25 s each on 8 vCPUs (AMD EPYC, Intel Xeon).", "RPBE single point of a molecule in the DFT code, with a search for lower electronic states, 2 runs (2 to 5 atoms): 12 to 13 s each on 8 vCPUs (AMD EPYC, Intel Xeon).", "rev-vdW-DF2 single point, with a search for lower electronic states, 2 runs (120 to 125 atoms): 363 to 475 s each on 16 vCPUs (AMD EPYC).", "optB88-vdW single point, with a search for lower electronic states, 2 runs (120 to 125 atoms): 296 to 1,314 s each on 16 vCPUs (AMD EPYC, Intel Xeon).", "RPBE single point, with a search for lower electronic states, 2 runs (120 to 125 atoms): 332 to 544 s each on 16 vCPUs (AMD EPYC).", "rev-vdW-DF2 single points on 4 structures in the DFT code, with a search for lower electronic states (125 atoms): 1,392 s on 16 vCPUs (AMD EPYC).", "optB88-vdW single points on 4 structures in the DFT code, with a search for lower electronic states (125 atoms): 1,373 s on 16 vCPUs (AMD EPYC).", "RPBE single points on 4 structures in the DFT code, with a search for lower electronic states (125 atoms): 1,275 s on 16 vCPUs (AMD EPYC).", "r²SCAN+rVV10 force constants by finite differences in the DFT code, 7 runs (120 to 125 atoms): 1,253 to 16,241 s each on 16 vCPUs (AMD EPYC, Intel Xeon).", "r²SCAN+rVV10 force constants by finite differences in the DFT code, 2 runs (2 to 5 atoms): 55 to 127 s each on 8 vCPUs (AMD EPYC, Intel Xeon)."]}